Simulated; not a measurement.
{"material": "CuZn(110) on HfSi(210) (FeB structure)", "family": "metal films on silicides and a germanide", "design": {"metal": "CuZn(110)", "substrate": "HfSi(210)"}, "interface": "CuZn(110) on HfSi(210) (FeB structure)", "metal_structure": "caesium chloride", "model": "A clean film on a clean face, at 0 K. It is strained to a common cell with at least six of its atoms to a layer, and never to a smaller one or a multiple of that, even where the two lattices match, so it usually meets the face at many different sites. The work of adhesion is the work to part them, or twice the metal's surface energy if that is less. The contact angle follows from it by the Young–Dupré equation.", "method": "r²SCAN+rVV10 with PAW at 450 eV, in the DFT code. The learned potential PET-MAD searched for the face's reconstruction and the film's placing, and DFT relaxed the lowest that it found, with the ceramic's lower half held and the film's outer layers rigid. There is no dipole correction. Each material's crystal and surface energy, and an insulator's band edges, were calculated once beforehand, and aren't among this design's timed runs.", "check_against_measurements": {"summary": "No measurement of wetting was found for these crystals, so the values are unchecked. On insulating oxides and halides, the same method's changes were 0.73 J/m² off, against 0.84 for predicting none.", "properties": {}}, "warnings": ["The film is perfectly ordered, and none of its elements is let gather at a face. Its contact angle is only formal."], "work_of_adhesion_J_per_m2": 2.57, "work_to_part_J_per_m2": 2.57, "work_to_part_before_sides_relax_J_per_m2": 3.01, "work_to_part_by_PET_MAD_J_per_m2": 2.28, "given_back_as_sides_relax_J_per_m2": {"film": 0.3, "ceramic": 0.14}, "contact_angle_degrees": 54, "metal_surface_energy_J_per_m2": 1.61, "ceramic_surface_energy_mean_of_both_faces_J_per_m2": 1.83, "first_layer_above_highest_ceramic_atom_angstrom": 1.83, "first_layer_to_nearest_ceramic_atom": {"Cu–Si": {"least_angstrom": 2.3, "mean_angstrom": 2.54, "film_atoms": 9, "film_atoms_near_the_least": 7, "near_means_within_angstrom": 0.35}, "Cu–Hf": {"least_angstrom": 2.62, "mean_angstrom": 2.91, "film_atoms": 9, "film_atoms_near_the_least": 6, "near_means_within_angstrom": 0.35}, "Zn–Si": {"least_angstrom": 2.38, "mean_angstrom": 2.79, "film_atoms": 9, "film_atoms_near_the_least": 5, "near_means_within_angstrom": 0.35}, "Zn–Hf": {"least_angstrom": 2.66, "mean_angstrom": 2.93, "film_atoms": 9, "film_atoms_near_the_least": 6, "near_means_within_angstrom": 0.35}}, "in_the_top_angstrom_of_a_cell_of_the_bare_face": "4 Si and 4 Hf", "area_angstrom2": 106.2, "film_principal_strains": [0.036, -0.0469], "angle_as_laid_between_film_shortest_in_plane_bond_and_face_shortest_repeat_degrees": 0.0, "k_mesh": [5, 2, 1], "crystals": ["HfSi is indexed in Pnma, with a = 6.851 Å, b = 3.763 Å, c = 5.215 Å, as DFT relaxed it. It started from the Crystallography Open Database's entry 1538648, which PET-MAD relaxed first.", "CuZn is indexed in Pm-3m, with a = 2.906 Å, as DFT relaxed it. It started from the Crystallography Open Database's entry 9008814, which PET-MAD relaxed first."], "structure_relaxed_by_PET_MAD": {"cell_angstrom": [[0.0, 5.215, 0.0], [-20.356, 0.0, 0.0], [0.0, 0.0, 27.9]], "elements": ["Si", "Si", "Si", "Si", "Hf", "Hf", "Hf", "Hf", "Hf", "Hf", "Hf", "Hf", "Si", "Si", "Si", "Si", "Si", "Si", "Si", "Si", "Hf", "Hf", "Hf", "Hf", "Hf", "Hf", "Hf", "Hf", "Si", "Si", "Si", "Si", "Si", "Si", "Si", "Si", "Hf", "Hf", "Hf", "Hf", "Hf", "Hf", "Hf", "Hf", "Si", "Si", "Si", "Si", "Si", "Si", "Si", "Si", "Hf", "Hf", "Hf", "Hf", "Hf", "Hf", "Hf", "Hf", "Si", "Si", "Si", "Si", "Zn", "Zn", "Zn", "Zn", "Zn", "Zn", "Zn", "Zn", "Zn", "Cu", "Cu", "Cu", "Cu", "Cu", "Cu", "Cu", "Cu", "Cu", "Zn", "Zn", "Zn", "Zn", "Zn", "Zn", "Zn", "Zn", "Zn", "Cu", "Cu", "Cu", "Cu", "Cu", "Cu", "Cu", "Cu", "Cu", "Zn", "Zn", "Zn", "Zn", "Zn", "Zn", "Zn", "Zn", "Zn", "Cu", "Cu", "Cu", "Cu", "Cu", "Cu", "Cu", "Cu", "Cu", "Zn", "Zn", "Zn", "Zn", "Zn", "Zn", "Zn", "Zn", "Zn", "Cu", "Cu", "Cu", "Cu", "Cu", "Cu", "Cu", "Cu", "Cu"], "positions_angstrom": [[-3.288, 1.847, 5.501], [-13.466, 1.847, 5.501], [-8.377, 0.76, 5.5], [-18.555, 0.76, 5.5], [-0.654, 1.968, 5.914], [-10.832, 1.968, 5.914], [-5.743, 0.638, 5.914], [-15.921, 0.638, 5.914], [-2.696, 4.55, 6.354], [-12.874, 4.55, 6.354], [-7.785, 3.272, 6.354], [-17.963, 3.272, 6.354], [-5.093, 3.299, 6.201], [-15.271, 3.299, 6.201], [-10.182, 4.522, 6.202], [-0.004, 4.522, 6.202], [-6.068, 1.926, 8.158], [-16.246, 1.926, 8.158], [-0.979, 0.681, 8.158], [-11.157, 0.681, 8.158], [-8.472, 0.647, 8.307], [-18.65, 0.647, 8.307], [-3.383, 1.96, 8.307], [-13.561, 1.96, 8.307], [-5.453, 4.559, 8.819], [-15.63, 4.559, 8.819], [-0.364, 3.264, 8.819], [-10.542, 3.264, 8.819], [-7.851, 3.334, 8.979], [-18.029, 3.334, 8.979], [-2.762, 4.489, 8.979], [-12.94, 4.489, 8.979], [-8.781, 1.898, 10.695], [-18.966, 1.872, 10.684], [-3.689, 0.726, 10.694], [-13.887, 0.724, 10.676], [-1.009, 0.62, 10.849], [-11.183, 0.649, 10.845], [-6.08, 1.989, 10.82], [-16.282, 1.968, 10.88], [-8.128, 4.581, 11.384], [-18.328, 4.556, 11.388], [-3.046, 3.249, 11.422], [-13.225, 3.261, 11.347], [-0.368, 3.268, 11.491], [-10.523, 3.33, 11.516], [-5.433, 4.525, 11.489], [-15.636, 4.527, 11.539], [-1.328, 1.863, 13.306], [-11.461, 1.94, 13.253], [-6.388, 0.721, 13.164], [-16.59, 0.702, 13.378], [-3.726, 0.618, 13.427], [-13.875, 0.681, 13.352], [-8.759, 2.013, 13.424], [-19.022, 1.901, 13.374], [-0.76, 4.529, 13.775], [-10.81, 4.634, 13.828], [-5.749, 3.257, 13.776], [-15.985, 3.249, 13.903], [-3.128, 3.252, 14.235], [-13.257, 3.334, 14.03], [-8.125, 4.591, 14.149], [-18.49, 4.452, 14.112], [-1.898, 1.117, 15.949], [0.362, 2.888, 16.031], [-4.396, 4.594, 16.142], [-8.873, 0.902, 16.174], [-6.562, 2.978, 16.351], [-11.017, 4.652, 16.507], [-15.524, 0.667, 15.888], [-13.378, 1.957, 16.113], [-17.599, 4.405, 16.346], [-1.938, 3.803, 16.246], [0.523, 0.33, 16.026], [-4.257, 1.98, 16.032], [-8.931, 3.449, 16.065], [-6.409, 0.637, 15.488], [-10.974, 2.099, 15.592], [-15.415, 3.303, 16.472], [-13.353, -0.555, 15.946], [-17.667, 1.861, 16.074], [-3.161, 2.874, 18.21], [-0.871, 4.73, 18.226], [-5.475, 1.079, 18.13], [-10.05, 2.78, 18.206], [-7.622, 4.61, 18.094], [-12.202, 0.906, 18.202], [-16.808, 2.837, 18.352], [-14.452, 4.616, 18.296], [-18.983, 1.158, 18.214], [-0.888, 2.089, 18.165], [-19.041, 3.759, 18.276], [-3.159, 0.31, 18.144], [-7.755, 2.002, 18.255], [-5.389, 3.69, 18.366], [-9.835, 0.215, 18.421], [-14.491, 1.938, 18.352], [-12.394, 3.404, 18.075], [-16.691, 0.32, 18.276], [-2.077, 1.158, 20.345], [0.185, 2.897, 20.345], [-4.338, 4.635, 20.345], [-8.862, 1.158, 20.345], [-6.6, 2.897, 20.345], [-11.124, 4.635, 20.345], [-15.647, 1.158, 20.345], [-13.385, 2.897, 20.345], [-17.909, 4.635, 20.345], [-2.077, 3.766, 20.345], [0.185, 0.289, 20.345], [-4.338, 2.028, 20.345], [-8.862, 3.766, 20.345], [-6.6, 0.289, 20.345], [-11.124, 2.028, 20.345], [-15.647, 3.766, 20.345], [-13.385, 0.289, 20.345], [-17.909, 2.028, 20.345], [-3.208, 2.897, 22.4], [-0.946, 4.635, 22.4], [-5.469, 1.158, 22.4], [-9.993, 2.897, 22.4], [-7.731, 4.635, 22.4], [-12.254, 1.158, 22.4], [-16.778, 2.897, 22.4], [-14.516, 4.635, 22.4], [-19.04, 1.158, 22.4], [-0.946, 2.028, 22.4], [-19.04, 3.766, 22.4], [-3.208, 0.289, 22.4], [-7.731, 2.028, 22.4], [-5.469, 3.766, 22.4], [-9.993, 0.289, 22.4], [-14.516, 2.028, 22.4], [-12.254, 3.766, 22.4], [-16.778, 0.289, 22.4]]}, "structure_relaxed_by_DFT": {"cell_angstrom": [[0.0, 5.215, 0.0], [-20.356, 0.0, 0.0], [0.0, 0.0, 27.9]], "elements": ["Si", "Si", "Si", "Si", "Hf", "Hf", "Hf", "Hf", "Hf", "Hf", "Hf", "Hf", "Si", "Si", "Si", "Si", "Si", "Si", "Si", "Si", "Hf", "Hf", "Hf", "Hf", "Hf", "Hf", "Hf", "Hf", "Si", "Si", "Si", "Si", "Si", "Si", "Si", "Si", "Hf", "Hf", "Hf", "Hf", "Hf", "Hf", "Hf", "Hf", "Si", "Si", "Si", "Si", "Si", "Si", "Si", "Si", "Hf", "Hf", "Hf", "Hf", "Hf", "Hf", "Hf", "Hf", "Si", "Si", "Si", "Si", "Zn", "Zn", "Zn", "Zn", "Zn", "Zn", "Zn", "Zn", "Zn", "Cu", "Cu", "Cu", "Cu", "Cu", "Cu", "Cu", "Cu", "Cu", "Zn", "Zn", "Zn", "Zn", "Zn", "Zn", "Zn", "Zn", "Zn", "Cu", "Cu", "Cu", "Cu", "Cu", "Cu", "Cu", "Cu", "Cu", "Zn", "Zn", "Zn", "Zn", "Zn", "Zn", "Zn", "Zn", "Zn", "Cu", "Cu", "Cu", "Cu", "Cu", "Cu", "Cu", "Cu", "Cu", "Zn", "Zn", "Zn", "Zn", "Zn", "Zn", "Zn", "Zn", "Zn", "Cu", "Cu", "Cu", "Cu", "Cu", "Cu", "Cu", "Cu", "Cu"], "positions_angstrom": [[-3.288, 1.847, 5.501], [-13.466, 1.847, 5.501], [-8.377, 0.76, 5.5], [-18.555, 0.76, 5.5], [-0.654, 1.968, 5.914], [-10.832, 1.968, 5.914], [-5.743, 0.638, 5.914], [-15.921, 0.638, 5.914], [-2.696, 4.55, 6.354], [-12.874, 4.55, 6.354], [-7.785, 3.272, 6.354], [-17.963, 3.272, 6.354], [-5.093, 3.299, 6.201], [-15.271, 3.299, 6.201], [-10.182, 4.522, 6.202], [-0.004, 4.522, 6.202], [-6.068, 1.926, 8.158], [-16.246, 1.926, 8.158], [-0.979, 0.681, 8.158], [-11.157, 0.681, 8.158], [-8.472, 0.647, 8.307], [-18.65, 0.647, 8.307], [-3.383, 1.96, 8.307], [-13.561, 1.96, 8.307], [-5.453, 4.559, 8.819], [-15.63, 4.559, 8.819], [-0.364, 3.264, 8.819], [-10.542, 3.264, 8.819], [-7.851, 3.334, 8.979], [-18.029, 3.334, 8.979], [-2.762, 4.489, 8.979], [-12.94, 4.489, 8.979], [-8.824, 1.888, 10.689], [-19.007, 1.859, 10.679], [-3.731, 0.726, 10.69], [-13.926, 0.741, 10.671], [-1.054, 0.625, 10.853], [-11.23, 0.67, 10.862], [-6.131, 1.972, 10.827], [-16.328, 1.965, 10.89], [-8.194, 4.572, 11.36], [-18.393, 4.548, 11.378], [-3.114, 3.246, 11.391], [-13.294, 3.278, 11.337], [-0.438, 3.267, 11.478], [-10.596, 3.341, 11.502], [-5.505, 4.506, 11.469], [-15.708, 4.538, 11.534], [-1.421, 1.866, 13.281], [-11.561, 1.962, 13.27], [-6.483, 0.706, 13.146], [-16.684, 0.712, 13.391], [-3.821, 0.612, 13.415], [-13.976, 0.718, 13.329], [-8.867, 2.001, 13.407], [-19.118, 1.9, 13.364], [-0.836, 4.519, 13.741], [-10.899, 4.64, 13.797], [-5.831, 3.249, 13.737], [-16.069, 3.262, 13.869], [-3.205, 3.253, 14.199], [-13.355, 3.4, 14.007], [-8.211, 4.568, 14.114], [-18.574, 4.448, 14.108], [-1.932, 1.095, 15.866], [0.328, 2.935, 15.964], [-4.427, 4.583, 16.093], [-8.862, 0.85, 16.131], [-6.567, 2.94, 16.313], [-11.005, 4.582, 16.457], [-15.542, 0.709, 15.837], [-13.384, 2.008, 16.039], [-17.638, 4.417, 16.298], [-2.013, 3.775, 16.19], [0.499, 0.378, 15.928], [-4.283, 1.972, 15.978], [-8.917, 3.401, 16.002], [-6.435, 0.595, 15.445], [-10.957, 2.017, 15.6], [-15.427, 3.352, 16.41], [-13.334, -0.498, 15.905], [-17.703, 1.883, 16.005], [-3.172, 2.849, 18.162], [-0.88, 4.72, 18.123], [-5.493, 1.056, 18.056], [-10.05, 2.761, 18.143], [-7.623, 4.595, 18.026], [-12.212, 0.876, 18.1], [-16.82, 2.835, 18.271], [-14.436, 4.603, 18.228], [-18.986, 1.141, 18.136], [-0.899, 2.068, 18.057], [-19.06, 3.741, 18.214], [-3.175, 0.289, 18.072], [-7.77, 1.982, 18.197], [-5.392, 3.671, 18.3], [-9.842, 0.191, 18.357], [-14.5, 1.93, 18.259], [-12.386, 3.377, 18.028], [-16.676, 0.312, 18.187], [-2.085, 1.151, 20.259], [0.176, 2.889, 20.259], [-4.347, 4.628, 20.259], [-8.871, 1.151, 20.259], [-6.609, 2.889, 20.259], [-11.132, 4.628, 20.259], [-15.656, 1.151, 20.259], [-13.394, 2.889, 20.259], [-17.918, 4.628, 20.259], [-2.085, 3.758, 20.259], [0.176, 0.282, 20.259], [-4.347, 2.02, 20.259], [-8.87, 3.758, 20.259], [-6.609, 0.282, 20.259], [-11.132, 2.02, 20.259], [-15.656, 3.758, 20.259], [-13.394, 0.282, 20.259], [-17.918, 2.02, 20.259], [-3.216, 2.889, 22.314], [-0.954, 4.627, 22.314], [-5.478, 1.151, 22.314], [-10.002, 2.889, 22.314], [-7.74, 4.627, 22.314], [-12.263, 1.151, 22.314], [-16.787, 2.889, 22.314], [-14.525, 4.627, 22.314], [-19.048, 1.151, 22.314], [-0.954, 2.02, 22.314], [-19.048, 3.758, 22.314], [-3.216, 0.282, 22.314], [-7.74, 2.02, 22.314], [-5.478, 3.758, 22.314], [-10.002, 0.282, 22.314], [-14.525, 2.02, 22.314], [-12.263, 3.758, 22.314], [-16.787, 0.282, 22.314]]}, "run_times": ["search of a film's placings with PET-MAD (136 atoms): 119 s on 16 vCPUs (AMD EPYC).", "r²SCAN+rVV10 relaxation of a slab, 5 runs (64 to 136 atoms): 72 to 1,456 s each on 16 vCPUs (AMD EPYC, Intel Xeon)."]}